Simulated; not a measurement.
{"formula": "La2Ti2O7", "space_group": "P2_1", "property": "the paramagnet's gap, local moments and mass enhancement, from its d electrons' repulsion", "method": {"name": "DFT+DMFT, starting from the crystal as relaxed in r²SCAN", "program": "w2dynamics 1.1.5; Quantum ESPRESSO 7.5; TRIQS 4.0.2", "settings": {"double_counting": "following", "kelvin": 600, "anion_u": true}, "run_in": "r²SCAN+DMFT at 600 K", "by_quantity": ["band gap: r²SCAN+DMFT at 600 K, paramagnetic"], "in_general": "Dynamical mean-field theory solves open d shells' density–density repulsion by quantum Monte Carlo, without magnetic order, spin–orbit coupling or correlations between atoms. It starts from DFT, with a fixed U lowering anions' p levels. U is from linear response (±0.5 eV), and J 70% of the atom's. Gaps are mostly within 1 eV of measurement (Fe₂O₃'s is nearly doubled), γ within about threefold. Some Mott insulators stay metallic. Its bands are r²SCAN's, or PBEsol's if that loop fails, lets a d count run away or loses a high spin. In our tests its gaps on r²SCAN's and PBEsol's bands differed by up to about 0.8 eV, either way. On r²SCAN's its γ was lower in 9 of 10 metals, typically by 15%, and so further below measurement in 8. On r²SCAN's bands over a third of the high-spin oxides of Mn, Fe and Co didn't settle, and so got no values. On PBEsol's, the fluoride MnF₂'s gap is 2 to 4 eV too narrow. Quantum ESPRESSO gives the bands and U. TRIQS gives the orbitals and lattice sums, and w2dynamics the Monte Carlo, which TRIQS repeats. Our own scripts run the loop, fit the self-energy, and derive gaps, masses and γ.", "caveats": ["A broad band may give none, though it holds many states. The gap is found from a self-energy that is continued from imaginary frequencies, so gaps that differ by under about 0.4 eV may differ only by noise.", "Hund's coupling, the double counting and the use of a U on anions were chosen here to suit measured gaps, masses and heat capacities, perhaps including this crystal's."]}, "caution": "Some of these results are doubtful; see the notes after them.", "values": {"paramagnet's_state_by_DMFT_(insulator_semimetal_bad_metal_damped_metal_or_Fermi_liquid)": "insulator", "paramagnet's_gap_by_DMFT_in_eV": 4.7, "magnetic_ions'_share_of_the_states_at_the_poorer_edge_of_the_gap_by_DMFT_taken_as_0_if_there_is_no_gap_or_a_wide_band_sets_it_in_%": 0, "mass_enhancement_by_DMFT": null, "electronic_heat_capacity_coefficient_γ_by_DMFT_per_formula_unit_in_mJ/(mol_K²)": null, "paramagnet's_largest_lasting_local_moment_along_one_axis_by_DMFT_in_μB": 0.0, "largest_instantaneous_local_moment_along_one_axis_by_DMFT_in_μB": 1.16}, "structure": {"cell": {"a": 7.784, "b": 5.564, "c": 13.078, "beta": 98.57}, "sites": [["La", "2a", 0.1474, 0, 0.0819], ["La", "2a", 0.2267, 0.5906, 0.4026], ["La", "2a", 0.2792, 0.0963, 0.6148], ["La", "2a", 0.3505, 0.5429, 0.8894], ["Ti", "2a", 0.0318, 0.5845, 0.6193], ["Ti", "2a", 0.0775, 0.0533, 0.8225], ["Ti", "2a", 0.4168, 0.5491, 0.1741], ["Ti", "2a", 0.4726, 0.0858, 0.379], ["O", "2a", 0.0334, 0.3308, 0.5178], ["O", "2a", 0.0297, 0.8959, 0.686], ["O", "2a", 0.0864, 0.7929, 0.9076], ["O", "2a", 0.1033, 0.3861, 0.7266], ["O", "2a", 0.1216, 0.2734, 0.9303], ["O", "2a", 0.1741, 0.6319, 0.1952], ["O", "2a", 0.2233, 0.0508, 0.3924], ["O", "2a", 0.2733, 0.6612, 0.5932], ["O", "2a", 0.3274, 0.0217, 0.8084], ["O", "2a", 0.3834, 0.2782, 0.1028], ["O", "2a", 0.4033, 0.7633, 0.0611], ["O", "2a", 0.4381, 0.4001, 0.3154], ["O", "2a", 0.476, 0.3302, 0.5197], ["O", "2a", 0.4897, 0.8919, 0.2704]], "relaxed_in": "r²SCAN", "starting_structure": "a measured one from the Crystallography Open Database"}, "notes_on_the_results": {"notes": ["The paramagnet is an insulator, with a gap of 4.7 eV, where the bands have a gap of 4.1 eV. In their nearest 0.5 eV, the main bodies of states are 0% Ti1 d, 1% Ti2 d, 1% Ti3 d and 0% Ti4 d on the filled side and 45% Ti1 d, 5% Ti2 d, 3% Ti3 d and 35% Ti4 d on the empty one. They begin 0.2 eV further apart than the gap's edges, so the few states that set it may be of another kind.", "Ti1's d shell holds 1.48 electrons with its share of the bonds (1.72 in the bands), and that number fluctuates by ±0.93. Electrons in each orbital (x lies along a, and z at right angles to a and b): t₂g 0.21; t₂g 0.24; t₂g 0.26; eg 0.38; eg (dyz) 0.39.", "Ti1's moment is 1.15 μB at any instant, as a root mean square along one axis, and 0.00 μB of that lasts rather than being screened. Its d states peak at about −5.4, +3.1 and +4.7 eV from the middle of the gap.", "Ti2's d shell holds 1.48 electrons with its share of the bonds (1.72 in the bands), and that number fluctuates by ±0.94. Electrons in each orbital (x lies along a, and z at right angles to a and b): t₂g (dxy) 0.23; t₂g (dxz) 0.23; t₂g 0.25; eg 0.38; eg 0.40.", "Ti2's moment is 1.15 μB at any instant, as a root mean square along one axis, and 0.04 μB of that lasts rather than being screened. Its d states peak at about −4.9, +3.5 and +6.2 eV from the middle of the gap.", "Ti3's d shell holds 1.50 electrons with its share of the bonds (1.73 in the bands), and that number fluctuates by ±0.94. Electrons in each orbital: 0.21; 0.25; 0.26; 0.38; 0.40.", "Ti3's moment is 1.16 μB at any instant, as a root mean square along one axis, and 0.05 μB of that lasts rather than being screened. Its d states peak at about +3.7 and +6.6 eV from the middle of the gap.", "Ti4's d shell holds 1.48 electrons with its share of the bonds (1.72 in the bands), and that number fluctuates by ±0.93. Electrons in each orbital: 0.21; 0.25; 0.26; 0.37; 0.39.", "Ti4's moment is 1.15 μB at any instant, as a root mean square along one axis, and 0.03 μB of that lasts rather than being screened. Its d states peak at about −5.3, +3.1 and +4.7 eV from the middle of the gap. Peaks that lie over 1 eV away are rough, and may merge. A broad band may give none, though it holds many states. The gap is found from a self-energy that is continued from imaginary frequencies, so gaps that differ by under about 0.4 eV may differ only by noise."], "on_the_method": {"caveats": ["In their nearest 0.5 eV, the main bodies of states are 0% Ti1 d, 1% Ti2 d, 1% Ti3 d and 0% Ti4 d on the filled side and 45% Ti1 d, 5% Ti2 d, 3% Ti3 d and 35% Ti4 d on the empty one. They begin 0.2 eV further apart than the gap's edges, so the few states that set it may be of another kind."]}}, "run_times": {"this_calculation": ["Quantum ESPRESSO, DFPT@PBEsol linear-response Hubbard U with its ground state, 2 runs (44 atoms, coarse k- and q-meshes): 42 min (3 perturbed atoms) and 56 min (4 perturbed atoms) on 16 vCPUs (Intel Xeon)."]}}